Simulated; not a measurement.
{"formula": "Ce4O4Se3", "space_group": "C2/m", "property": "relaxed structure and formation energy", "method": {"name": "r²SCAN", "program": "dft", "known_error": "On oxides and halides in our tests, it missed measured formation enthalpies by 0.07 eV per atom and volumes by 1% on average. Its competing phases and elements may have used any of our builds. Put on one zero, their energies agreed within 0.13 meV per atom in nine of ten, but about one magnetic run in fifty ended in another state."}, "notes": ["The hull is built from a list of measured and predicted phases of these elements, in the same method. Most of those were relaxed by a learned potential and then loosely by DFT, which in a few left the potential's cell as it was.", "The states at the Fermi level are averaged over about 0.1 eV.", "A label such as Ce1 counts that element's sites, in the structure's order.", "The formation energy is relative to fcc Ce, O₂ molecules and trigonal Se.", "A real form can lie above another if it is made at high pressure or temperature. DFT can also misrank two forms, as r²SCAN puts rutile above anatase, and hcp Co above bcc.", "r²SCAN leaves the 4f electron of trivalent Ce at the Fermi level, which can make an insulator a metal. A partly filled 4f shell has several states in r²SCAN, and a calculation can end in one that is up to 0.1 eV per atom above the lowest.", "Without a U, r²SCAN can turn an insulating oxide or halide with moments into a metal.", "r²SCAN can give a metal moments that are too large, or that the real one lacks, and can choose the wrong order.", "The moment on Ce is the spin alone, without the orbital moment, which opposes the spin and is usually larger."], "caution": "Some of these results are doubtful; see the notes after them.", "structure": {"cell": {"a": 12.915, "b": 4.02, "c": 8.519, "beta": 92.91}, "sites": [["Ce", "4i", 0.3333, 0, 0.8736], ["Ce", "4i", 0.3454, 0, 0.3915], ["O", "4i", 0.2466, 0, 0.6213], ["O", "4i", 0.2673, 0, 0.1298], ["Se", "2a", 0, 0, 0], ["Se", "4i", 0.0257, 0, 0.3282]], "relaxed_in": "r²SCAN", "before_relaxation": {"source": "a measured one from the Crystallography Open Database", "space_group": "Amm2", "cell": {"a": 8.514, "b": 4.048, "c": 12.968}, "sites": [["Ce", "2a", 0, 0, 0], ["Ce", "2b", 0.5, 0, 0.0188], ["Ce", "4c", 0.2361, 0, 0.6856], ["O", "2a", 0, 0, 0.5861], ["O", "2b", 0.5, 0, 0.6179], ["O", "4c", 0.2446, 0, 0.0877], ["Se", "2a", 0, 0, 0.3117], ["Se", "4c", 0.3555, 0, 0.3577]]}}, "values": {"formation_energy_eV_per_atom": -3.054, "energy_above_hull_meV_per_atom": 57, "cohesive_energy_eV_per_atom": 6.22, "band_gap_eV": 0.0, "states_at_fermi_level_per_eV_per_atom": 0.74, "unenhanced_sommerfeld_coefficient_mJ_per_K2_per_mol_of_atoms": 1.75, "density_g_per_cm3": 6.48, "volume_Å3_per_atom": 20.08, "magnetic_order": "ferromagnetic", "kind_of_order_is_decided_in_this_method": false, "net_moment_μB_per_formula_unit": 3.75, "dimensions_of_bonding": 3, "is_polar": false, "nearest_neighbours_Å": {"Ce–O": 2.33, "Se–Se": 2.8}, "neighbours": {"Ce1": "4 O (1 at 2.37, 1 at 2.38 and 2 at 2.39 Å) and 4 Se (2 at 3.10 and 2 at 3.26 Å)", "Ce2": "4 O (2 at 2.33, 1 at 2.39 and 1 at 2.40 Å) and 4 Se (2 at 3.14 and 2 at 3.48 Å) [1 more Se at 4.14 Å]", "O1": "4 Ce (2 at 2.33, 1 at 2.37 and 1 at 2.39 Å)", "O2": "4 Ce (1 at 2.38, 2 at 2.39 and 1 at 2.40 Å)", "Se1": "2 Se at 2.80 Å (180° apart) and 4 Ce at 3.10 Å", "Se2": "2 Se at 2.80 and 3.03 Å and 6 Ce (2 at 3.14, 2 at 3.26 and 2 at 3.48 Å)"}, "shortest_distances_of_other_pairs_Å": {"Ce–Ce": 3.71}, "lowest_mixture_of_other_formulas": [{"formula": "CeOSe", "space_group": "P4/nmm", "share_of_atoms": 0.409, "formation_energy_eV_per_atom": -2.865, "structure_is_by_analogy": true}, {"formula": "Ce3O4Se", "space_group": "P4/mmm", "share_of_atoms": 0.364, "formation_energy_eV_per_atom": -3.5, "structure_is_from": "Alexandria"}, {"formula": "Ce2OSe2", "space_group": "Pnma", "share_of_atoms": 0.227, "formation_energy_eV_per_atom": -2.791, "structure_is_by_analogy": true}], "energy_above_that_mixture_meV_per_atom": 25}, "measured": ["The calculation began from the structure of COD 4305044 (Strobel et al., Inorganic Chemistry, 2008, doi:10.1021/ic800233c).", "The measured optical gap is about 1.7 eV, an absorption edge assigned to f–d transitions of Ce, at an unstated temperature, by diffuse reflectance, for the crystal whose published structure has space group Amm2 (Strobel et al., Inorganic Chemistry, 2008).", "Measured on Ce4O4Se3 (Amm2): density 6.42 g/cm³ (X-ray density).", "Measured on Ce4Se3O4 (Amm2): optical gap 1.69 eV (diffuse reflectance).", "Measured on Ce4Se3O4 (Amm2): volume 20.32 Å³/atom (293 K, diffraction)."], "notes_on_the_results": {"notes": ["DFT reaches this structure both by itself and after a learned potential has taken the relaxation's first steps. No distortion of lower symmetry was looked for, except any that an order of spins or orbitals brings, so the crystal may be unstable against one.", "The crystal's relaxation began in space group Amm2 with 11 atoms in the primitive cell, and didn't keep that symmetry.", "Through its 4 O and 4 Se, Ce1 shares faces with 3 Ce, edges with 6 Ce, and corners with 7 Ce. Through its 4 O and 4 Se, Ce2 shares faces with 4 Ce, edges with 7 Ce, and corners with 5 Ce.", "The crystal lies 57 meV per atom above another structure of this formula, one built by analogy in space group Pbam. That structure has a formation energy of −3.111 eV per atom and 19.6 Å³ per atom, and is listed with 22 atoms in its primitive cell. On its own mesh of k-points, that structure's gap is zero in r²SCAN (a full calculation may find another magnetic order, and a gap that differs by about 1 eV).", "Another structure of this formula, a measured one (COD 4305044) in space group Amm2, lies 2 meV per atom above the crystal, which counts as a tie, and has nearly the same volume.", "The magnetic order is undecided, since the lowest states are too close to rank with confidence."]}, "run_times": {"relaxation_and_ground_state": ["r²SCAN single point, 3 runs (11 atoms): from 2.2 min (240 k-points, light settings) to 3.0 min (48 k-points, spin-polarised) on 4 vCPUs (AMD EPYC), summing to 7.7 min.", "r²SCAN single point, 19 runs (spin-polarised): from 68 s (11 atoms, 240 k-points, light settings) to 42 min (22 atoms, 150 k-points, light settings) on 16 vCPUs (AMD EPYC), summing to 2.8 h.", "r²SCAN single point, 2 runs (22 atoms, 192 k-points, spin-polarised): 33 min to 2.4 h each on 32 vCPUs.", "r²SCAN relaxation, 3 runs (11 atoms, spin-polarised): from 2.3 min (80 k-points, 5 steps) to 28 min (384 k-points, 7 steps) on 16 vCPUs (AMD EPYC), summing to 38 min.", "r²SCAN relaxation, 2 runs (22 atoms, 192 k-points, spin-polarised): 56 min (9 steps) and 3.9 h (13 steps) on 32 vCPUs.", "r²SCAN single point, with its SCF unconverged, 3 runs (22 atoms, spin-polarised): from 12 min (192 k-points) to 31 min (150 k-points, light settings) on 16 vCPUs (AMD EPYC), summing to 65 min.", "r²SCAN relaxation, with its SCF unconverged, 3 runs (spin-polarised): from 4.2 min (11 atoms, 384 k-points) to 23 min (22 atoms, 192 k-points) on 16 vCPUs (AMD EPYC), summing to 36 min.", "r²SCAN single point, 7 runs (22 atoms, spin-polarised): from 3.5 min (150 k-points, light settings) to 5.4 min (192 k-points) on 16 vCPUs (AMD EPYC), summing to 31 min.", "r²SCAN relaxation, 7 runs (22 atoms, spin-polarised): from 3.3 min (90 k-points, 5 steps) to 20 min (90 k-points, 22 steps) on 16 vCPUs (AMD EPYC), summing to 82 min.", "r²SCAN single point with band energies (11 atoms, 384 k-points, bands at 277 k-points, spin-polarised): 13 min on 16 vCPUs (AMD EPYC).", "Together these used 366 vCPU-hours."]}}